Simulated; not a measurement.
{"formula": "Li2C6H4O8S2·2H2O", "space_group": "P-1", "property": "doping limits", "method": {"name": "r²SCAN+rVV10 supercells of the charged native defects, at one k-point, corrected for their size, and set against HSE06's band edges", "program": "VASP 6.6.1, with our DFT code for the band edges and the permittivity, and pydefect 0.10.1 for the correction", "known_error": "Where two crystals' limits differed by 0.75 eV or more, the one with the lower value had reached the higher measured carrier density in 26 of 26 p-type pairs, mostly against three oxides, and 36 of 47 n-type ones, and in wide gaps the limits can be too hopeful by 0.7 eV or more."}, "notes": ["A limit is the Fermi level at which the first of these native defects costs nothing, and says nothing of whether a dopant dissolves or is shallow.", "The remaining notes are on the crystal's structure and ground state.", "The gap in r²SCAN+rVV10 is typically 20 to 30% too narrow, by our tests."], "caution": "Some of these results are doubtful; see the notes after them.", "values": {"host_band_gap_eV": 4.18, "p_type_limit_above_valence_band_eV": null, "n_type_limit_below_conduction_band_eV": 1.72, "growth_for_these_limits": "the only one that competing phases leave", "are_only_lower_bounds": true}, "structure": {"cell": {"a": 4.686, "b": 7.057, "c": 8.341, "alpha": 92.62, "beta": 95.51, "gamma": 101.29}, "sites": [["Li", "2i", 0.1804, 0.3529, 0.4726], ["H", "2i", 0.0032, 0.0753, 0.2818], ["H", "2i", 0.2344, 0.9757, 0.6078], ["H", "2i", 0.3348, 0.8078, 0.9541], ["H", "2i", 0.3718, 0.7324, 0.6853], ["C", "2i", 0.4065, 0.6729, 0.9729], ["C", "2i", 0.4048, 0.5984, 0.1241], ["C", "2i", 0.5022, 0.5744, 0.8471], ["O", "2i", 0.11, 0.8623, 0.6471], ["O", "2i", 0.0796, 0.5903, 0.3586], ["O", "2i", 0.1892, 0.8893, 0.2162], ["O", "2i", 0.4387, 0.2068, 0.5987], ["O", "2i", 0.5074, 0.641, 0.6972], ["S", "2i", 0.298, 0.7291, 0.2853]], "relaxed_in": "r²SCAN+rVV10", "starting_structure": "a measured one from the Crystallography Open Database"}, "ground_state": {"method": "r²SCAN+rVV10", "program": "our DFT code", "energy_above_hull_meV_per_atom": 126, "magnetic_order": "none"}, "notes_on_the_results": {"notes": ["The limits are from vacancies of Li, H, C, O and S; the vacancies of whole H₂O and C₆H₄S₂O₈ groups; interstitial Li, H, C, O and S; the antisites Li on H, Li on C, Li on O, Li on S, H on Li, H on C, H on O, H on S, C on Li, C on H, C on O, C on S, O on Li, O on H, O on C, O on S, S on Li, S on H, S on C and S on O. Of the sites of H and O, only three each were calculated. Net charges are in brackets, with any spin. The elements' usual charges are no guide here, so each is taken with its electrons paired at growing charges of both signs, up to one that is too great for it, and beyond 4 only as far as its ions' full charges lead. One that involves only Li keeps its usual charge, though. Unpaired electrons are tried where one of those states has a level for them. A listed state needn't be the defect's stable one anywhere in the gap, and at a high charge may include carriers that the host traps beside it. A defect that rebuilds its bonds in a way that wasn't calculated may cost less, which would make a limit too hopeful. No group was calculated as an interstitial. The supercell has 112 atoms, and its images lie 10.6 Å apart. There, at one mean-value k-point, away from Γ, VASP relaxed 538 defect structures with PBEsol, and then, with r²SCAN+rVV10, each defect's best at each charge that it held. A relaxation stops, often at its first step in the second functional, once it is predicted to gain under 4 meV more in the first or 8 meV in the second, and that gain is counted. One that runs out of steps may have up to 50 meV left. The size correction (after Kumagai and Oba) uses a static permittivity of 4.0 to 4.9 by axis.", "Aligned by the mean electrostatic potential, HSE06's valence-band top lies 0.47 eV below r²SCAN+rVV10's, and its conduction-band bottom 0.36 eV above r²SCAN+rVV10's, whose gap is 3.36 eV with the supercell's settings. The chemical potentials are bounded by the crystal's competing phases, calculated in our DFT code with r²SCAN+rVV10 at 0 K, and by H₂ and O₂ at 1000 K and 1 bar, with free energies from CODATA and the NIST-JANAF tables. Any lower form of its own formula is ignored. These energies put the crystal 126 meV per atom above its competing phases of other formulas, so it is taken as level with them, which narrows the chemical potentials' range or fixes them. No growth is in equilibrium with so unstable a crystal. Its own atoms' chemical potentials are on average 0.13 eV higher than those that are used, and one element's may be many times that, which could shift a limit either way.", "p-type limit: not settled, since a calculation gave no energy for the S vacancy (4+) and the whole cell rearranged around the C₆H₄S₂O₈ vacancy (2+), which might pin first. The structures that did settle put it at 0.19 eV or more, counted from the valence-band top into the gap. With the Fermi level at that value, interstitial H (+) costs nothing. This is with chemical potentials, counted from the elements at 0 K, of −3.13 eV for Li, −0.56 eV for H, 0.00 eV for C, −2.08 eV for O and 0.00 eV for S, in equilibrium with elemental C, elemental S, solid CO₂ from the Materials Project, solid H₂O from the Materials Project and solid Li₂SO₄·H₂O from the Materials Project. By these energies the crystal can't form from H₂ and O₂ at 1000 K and 1 bar (−0.71 eV for H and −1.10 eV for O).", "In that growth, with the Fermi level at the valence-band top, the formation energies, in the order in which the donors would pin it, are −0.19 eV for interstitial H (+), −0.07 eV for interstitial Li (+), 0.40 eV for the C vacancy (2+), 0.84 eV for interstitial C (2+), 0.85 eV for O on C (2+), 0.53 eV for H on O (+), 0.65 eV for the C vacancy (+, spin 1/2), 0.71 eV for O on H (+), 0.73 eV for Li on H (+, spin 1/2), 1.46 eV for S on C (2+), 0.90 eV for S on H (+), 2.74 eV for C on H (3+), 2.00 eV for C on H (2+, spin 1/2), 1.00 eV for H on C (+), 2.31 eV for interstitial S (2+), 1.26 eV for Li on O (+), 1.26 eV for Li on C (+), 4.30 eV for S on Li (3+, spin 1), 1.47 eV for interstitial C (+, spin 1/2), 6.00 eV for S on Li (4+, spin 3/2), 1.57 eV for S on C (+, spin 1/2), 1.73 eV for C on H (+), 2.11 eV for the H vacancy (+), 2.38 eV for interstitial S (+, spin 1/2), 2.89 eV for S on Li (+), 8.28 eV for O on S (2+), 5.06 eV for H on S (+), 6.44 eV for O on Li (+) and 7.78 eV for O on S (+, spin 1/2). Where a defect costs more at a greater charge, by these energies it never takes that charge with the Fermi level in the gap. For the S vacancy (2+), a lower form of Li on C (+), Li on C (3+), a lower form of Li on O (+), Li on S (+), Li on S (3+), C on Li (+), C on Li (3+), a lower form of C on H (+), a lower form of C on H (3+) and O on C (+) there is only a rough estimate from PBEsol, by which each would pin the Fermi level later. Interstitial H (+) has 1 O at 0.98 Å, and one Li atom has moved 0.7 Å away from it.", "n-type limit: 1.72 eV, counted from the conduction-band bottom into the gap. With the Fermi level there, the Li vacancy (−) costs nothing. This is in the same growth.", "In that growth, with the Fermi level at the conduction-band bottom, the formation energies, in the order in which the acceptors would pin it, are −1.72 eV for the Li vacancy (−), −1.45 eV for the H vacancy (−), −1.00 eV for O on H (−), −1.90 eV for C on S (2−), −0.57 eV for S on H (−), −0.04 eV for interstitial O (2−), 0.29 eV for the C vacancy (2−), 0.44 eV for S on C (3−, spin 1/2), 0.26 eV for H on C (−), 0.56 eV for interstitial S (2−), 0.82 eV for the O vacancy (2−), 0.45 eV for interstitial H (−), 0.52 eV for C on S (−, spin 1/2), 1.17 eV for S on C (2−), 0.67 eV for interstitial S (−, spin 1/2), 1.42 eV for O on C (2−), 0.93 eV for the C vacancy (−, spin 1/2), 1.01 eV for H on O (−), 3.54 eV for H on C (3−), 1.19 eV for interstitial O (−, spin 1/2), 2.53 eV for S on O (2−), 1.28 eV for S on Li (−), 1.30 eV for S on C (−, spin 1/2), 1.34 eV for O on C (−, spin 1/2), 2.68 eV for H on C (2−, spin 1/2), 2.75 eV for C on O (2−), 2.83 eV for interstitial C (2−), 4.70 eV for the C vacancy (3−, spin 1/2), 6.36 eV for the C vacancy (4−), 1.69 eV for S on O (−, spin 1/2), 1.70 eV for C on Li (−), 1.77 eV for Li on C (−), 5.48 eV for Li on C (3−), 2.01 eV for C on O (−, spin 1/2), 2.11 eV for C on H (−), 4.32 eV for Li on C (2−, spin 1/2), 2.79 eV for O on Li (−), 5.74 eV for O on S (2−), 3.49 eV for interstitial C (−, spin 1/2), 4.72 eV for Li on O (−), 5.27 eV for Li on S (−, spin 1) and 7.37 eV for O on S (−, spin 1/2). Where a defect costs more at a greater charge, by these energies it never takes that charge with the Fermi level in the gap. For the S vacancy (2−), a lower form of interstitial C (2−), a lower form of interstitial O (2−), a lower form of Li on C (3−), a lower form of Li on S (−, spin 1), Li on S (3−), H on Li (2−), a lower form of H on C (3−), a lower form of H on O (−), H on S (−), H on S (3−), a lower form of C on Li (−), C on H (3−), a lower form of C on O (2−), O on Li (3−), a lower form of O on S (2−) and O on S (4−) there is only a rough estimate from PBEsol, by which each would pin the Fermi level later. Around the Li vacancy (−), one H atom nearby moves 1.2 Å towards the site, and then has 1 O at 0.97 Å, while one other H atom moves 0.7 Å.", "HSE06 often falls short in a gap this wide. DD-RSH-CAM, a hybrid whose exact exchange follows the crystal's screening in r²SCAN, puts the band edges 6.1 eV apart, by our DFT code and without spin–orbit coupling. In oxides that is often 0.5 eV or more too wide. With its edges in place of HSE06's, the same defects would give an n-type limit of 2.52 eV. In our tests on four oxides and nitrides, published n-type limits lay within about 0.2 eV of DD-RSH-CAM's, and three p-type ones between the two hybrids'.", "The H vacancy (3+), the H vacancy (2+), the C vacancy (4+), the C vacancy (3+), the O vacancy (2+), the O vacancy (+), the H₂O vacancy (2+), the H₂O vacancy (+), the C₆H₄S₂O₈ vacancy (4+), interstitial H (3+), interstitial H (2+), interstitial C (4+), interstitial C (3+), interstitial O (2+), interstitial O (+), interstitial S (4+), interstitial S (3+), Li on H (2+), Li on C (5+), Li on O (3+), Li on O (2+), H on Li (2+), H on C (3+), H on C (2+), H on O (3+), H on O (2+), H on S (3+), H on S (2+), C on H (4+), C on O (2+), C on O (+), C on S (2+), O on Li (3+), O on Li (2+), O on H (3+), O on H (2+), O on C (4+), O on C (3+), O on S (4+), O on S (3+), S on Li (5+), S on Li (2+), S on H (3+), S on H (2+), S on C (4+), S on C (3+), S on O (2+) and S on O (+) are left out, since each doesn't hold that charge here, and takes electrons from the valence band or from distant atoms. The H vacancy (3−), the H vacancy (2−), the O vacancy (4−), the O vacancy (3−), the S vacancy (4−), the H₂O vacancy (2−), the H₂O vacancy (−), the C₆H₄S₂O₈ vacancy (2−), interstitial H (3−), interstitial H (2−), interstitial C (4−), interstitial C (3−), interstitial O (4−), interstitial O (3−), interstitial S (4−), interstitial S (3−), Li on H (2−), Li on H (−), Li on O (3−), Li on O (2−), Li on S (5−), H on Li (4−), H on Li (3−), H on O (3−), H on O (2−), H on S (5−), H on S (4−), C on Li (3−), C on Li (2−), C on H (5−), C on H (4−), C on O (4−), C on O (3−), C on S (4−), C on S (3−), O on H (3−), O on H (2−), O on C (4−), O on C (3−), O on S (6−), S on Li (3−), S on Li (2−), S on H (3−), S on H (2−), S on C (4−), S on O (4−) and S on O (3−) are left out, since each doesn't hold that charge here, and gives electrons to the conduction band or to distant atoms. Li on C (4+), H on Li (+), C on S (+) and the O vacancy (−) are left out, since each gave no energy, so a limit may in truth lie deeper in the gap. Whether a defect holds a charge was tested only in PBEsol or r²SCAN, so a state that is left out might be held with the Fermi level between r²SCAN's band edge and HSE06's. One of the runs for each of the C vacancy (2+), the C vacancy (4+), the O vacancy (2+), the S vacancy (2+), interstitial H (3+), interstitial C (2+), interstitial C (4+), interstitial O (2+), interstitial S (2+), interstitial S (4+), Li on C (3+), Li on C (5+), Li on O (3+), Li on S (+), Li on S (3+), H on S (3+), C on O (2+), C on S (2+), O on Li (+), the O vacancy (2−), interstitial C (2−), Li on S (−, spin 1), C on H (5−) and O on C (2−) gave no usable energy, so a cheaper form may have been missed. A hole or an electron in a wide orbital that is made of a band's own states is taken to move with that band's edge from r²SCAN to HSE06. The formation energies above include that change, which is 0.93 eV for the H vacancy (+), 0.47 eV for Li on H (+, spin 1/2), 0.47 eV for S on Li (3+, spin 1), 0.47 eV for S on Li (4+, spin 3/2), 0.72 eV for Li on O (−), 0.72 eV for S on O (2−) and 0.36 eV for S on O (−, spin 1/2)."]}, "run_times": {"this_property": ["Our DFT code, r²SCAN single point, 2 runs (28 atoms): 6 s (40 k-points) and 15 s (160 k-points) on 16 vCPUs (AMD EPYC).", "Our DFT code, r²SCAN single point with band energies, 2 runs (28 atoms, 40 k-points): 10 s (bands at 23 k-points) and 15 s (bands at 141 k-points) on 16 vCPUs (AMD EPYC).", "Our DFT code, HSE06 single point with band energies (28 atoms, 24 k-points, bands at 2 k-points): 47 s on 16 vCPUs (AMD EPYC).", "Our DFT code, r²SCAN single point with band energies (28 atoms, 72 k-points, bands at 4 k-points): 14 s on 16 vCPUs (Intel Xeon).", "Our DFT code, r²SCAN DFPT Γ-point phonons, permittivity and Born charges with their ground state (28 atoms, 40 k-points, further k-points of its own for the field's response): 99 s on 16 vCPUs (Intel Xeon).", "pydefect, finite-size charge corrections, 573 runs: 1 to 4 s each on 4 vCPUs, summing to 23 min.", "Our DFT code, r²SCAN DFPT permittivity and Born charges with their ground state (28 atoms, 40 k-points, further k-points of its own for the field's response): 17 s on 16 vCPUs (AMD EPYC).", "Our DFT code, RPA@r²SCAN dielectric matrix at one q-point with its ground state (28 atoms, 2 k-points, 1,121 empty bands, 150 eV screening cutoff): 25 s on 16 vCPUs (Intel Xeon).", "Our DFT code, DD-RSH-CAM single point (28 atoms, 24 k-points): 62 s on 16 vCPUs (Intel Xeon).", "Our DFT code, DD-RSH-CAM's screened stand-in single point with band energies (28 atoms, 24 k-points, bands at 2 k-points): 3.4 min on 16 vCPUs (Intel Xeon).", "Its runs, timed or not, include those on the perfect crystal, and any on an element, but not those behind its hull of competing phases."]}}